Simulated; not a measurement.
{"formula": "Nb3Bi", "space_group": "Pm-3n", "property": "phonon-limited electrical resistivity", "method": {"name": "An attempt at harmonic phonons and their coupling to the electrons by linear response in r²SCAN, without spin–orbit coupling, and then at the Boltzmann equation, whose result our own script scales to the converged plasma energy", "program": "dft"}, "notes": ["The DFT code relaxed the crystal again in r²SCAN, where its volume is the same. Linear response gave its harmonic phonons and their coupling to the electrons, on a mesh that stands for a supercell 16 Å wide. The electrons' smearing of 0.4 eV, with which the phonons were calculated, can hide a weak charge-density wave. For the sums over the Fermi surface, the phonons and their coupling were interpolated onto a much denser mesh.", "Spin–orbit coupling is left out, which may matter with Bi."], "caution": "Some of these results are doubtful; see the notes after them.", "values": {"resistivity_300K_microohm_cm": null}, "structure": {"cell": {"a": 5.354}, "sites": [["Nb", "6c", 0.25, 0, 0.5], ["Bi", "2a", 0, 0, 0]], "relaxed_in": "r²SCAN", "starting_structure": "a calculated one from the Materials Project"}, "ground_state": {"method": "r²SCAN", "program": "dft", "energy_above_hull_meV_per_atom": 0, "magnetic_order": "none"}, "notes_on_the_results": {"notes": ["No value is given. Its Fermi surface has features that are too fine for the mesh. There were 3 runs, in which the phonons' mesh, the k-points and the Fermi surface's mesh stood for supercells of the following widths. At 16, 32 and 86 Å, the Fermi surface wasn't well resolved, and λ was 0.53. At 16, 32 and 118 Å, the same happened. At 16, 32 and 161 Å, the Fermi surface wasn't well resolved, and λ was 0.54. No larger mesh was tried, by our limits on a calculation's memory and time.", "The run's numbers follow all the same. They may be far off.", "By the Boltzmann equation, phonons give a perfect crystal 98.8 μΩ cm at 300 K.", "Carriers, in r²SCAN: a plasma energy of 2.11 eV, 0.36 states per eV per atom at the Fermi level, and a root mean square speed of 0.30 × 10⁶ m/s.", "Scattering: λ = 0.54, and λ_tr = 0.52 with each collision counted by how much it turns the current. Half of λ_tr comes from phonons under 20.4 meV. The lifetime, by Drude's formula, is 11.2 fs.", "In μΩ cm, the resistivity is 1207 λ_tr over the square of the plasma energy in eV, times 0.95 for how fully 300 K excites the phonons, and times 0.73 for the rest: the current favours the states that scatter least, and the bands change within kT of the Fermi level. With only the temperature and the phonons' excitation changed, as in Ziman's formula, it rises by 0.368% per K at 300 K, and falls to 13.4 μΩ cm at 77 K, where that formula errs high. Half of the resistivity at 77 K comes from phonons under 19.9 meV.", "The mean free path, weighted by the current, is 4.03 nm. A square wire 8 nm wide along an edge of the cubic cell would have 131 μΩ cm, if its walls scatter every electron diffusely. Wires in other directions may differ: in our two tests on cubic metals, they gave up to 7% more in NiAl, and about twice as much in ReO₃.", "By Drude's formula, the resistivity is scaled from the plasma energy on the Fermi surface's mesh to the converged one. The mean free path isn't scaled, and its change with the mesh isn't given. With an eighth of the points on the mesh for the Fermi surface, the resistivity comes out within 1%, and the wire's differs by under 1%. The density of states on the mesh for the Fermi surface is 13% above the converged one, so λ is probably about as much too high. The figure that is given for the states at the Fermi level is the converged one, and not the mesh's. These numbers are from the run at 16, 32 and 161 Å. The phonons were calculated directly at none of the wavevectors that would double the primitive cell, so an instability there could be missed."], "on_the_method": {"known_error": "In our tests it gave 0.35 to 1.6 times the measured resistivities of 37 compounds, and typically 0.85 times. Those runs had passed the checks that this one failed."}}, "run_times": {"this_property": ["r²SCAN single point, 2 runs (8 atoms): 4 s (54 k-points) and 4 s (9×9×9 k-mesh) on 4 vCPUs (Intel Xeon 6975P-C).", "r²SCAN relaxation (8 atoms, 256 k-points, 3 steps): 6 s on 4 vCPUs (AMD EPYC 9R45).", "r²SCAN DFPT electron–phonon coupling with its ground state, Boltzmann resistivity and Eliashberg equations, 3 runs (8 atoms, 6×6×6 k-mesh, 3×3×3 q-mesh): from 5.2 min (16×16×16 fine k- and q-mesh) to 7.3 min (30×30×30 fine k- and q-mesh) on 60 vCPUs (Intel Xeon), summing to 19 min.", "Together these used 19 vCPU-hours."]}}